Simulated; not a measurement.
{"formula": "BaMg9Pt2", "space_group": "I4_1/amd", "property": "electric field gradients and quadrupole couplings", "method": {"name": "r²SCAN", "program": "dft", "known_error": "These runs use's own PAW data, which differ from the ground state's."}, "notes": ["The gradients are for atoms at rest. Vzz is the tensor's principal value of largest size. A coupling is the size of eQVzz/h, for the isotope's tabulated quadrupole moment Q (Stone, IAEA, INDC(NDS)-0833, 2021). A site's number counts its element's sites in the structure's order.", "Spin–orbit coupling is left out, which can move the gradients at and beside Pt. In our tests it moved some heavy elements' by next to nothing, and Bi's in Bi₂Se₃ by over half.", "We haven't compared a gradient at Pt with measurement, so the known error doesn't cover it."], "caution": "Some of these results are doubtful; see the notes after them.", "values": {"sites": {"Ba": {"Vzz_1e21_V_per_m2": -1.68, "asymmetry": 0.0, "isotope": "137Ba", "quadrupole_coupling_size_MHz": 9.57, "highest_NQR_line_MHz": 4.78}, "Mg1": {"Vzz_1e21_V_per_m2": 1.15, "asymmetry": 0.0, "isotope": "25Mg", "quadrupole_coupling_size_MHz": 5.54, "highest_NQR_line_MHz": 1.66}, "Mg2": {"Vzz_1e21_V_per_m2": -1.3, "asymmetry": 0.95, "isotope": "25Mg", "quadrupole_coupling_size_MHz": 6.26, "highest_NQR_line_MHz": 1.67}, "Pt": {"Vzz_1e21_V_per_m2": 6.91, "asymmetry": 0.77, "Vzz_axis": "towards a neighbouring Mg"}}}, "structure": {"origin_choice": 2, "cell": {"a": 11.749, "c": 7.767}, "sites": [["Ba", "4a", 0, 0.75, 0.125], ["Mg", "4b", 0, 0.25, 0.375], ["Mg", "32i", 0.1237, 0.0507, 0.2012], ["Pt", "8d", 0, 0, 0.5]], "relaxed_in": "r²SCAN", "starting_structure": "a calculated one from the Alexandria database"}, "ground_state": {"method": "r²SCAN", "program": "dft", "energy_above_hull_meV_per_atom": 23, "magnetic_order": "none"}, "notes_on_the_results": {"notes": ["At Pt, a coarser mesh of k-points changes the gradient by 5%.", "By Löwdin's projections in the DFT code, Pt's d orbitals hold 9.47 electrons, and dxy + dx²−y² − (dxz + dyz)/2 − dz² is +0.01, with z along the axis of Vzz. These counts move charge from anions to cations, so they compare only between sites with like neighbours, and to about 0.03 electron. A positive imbalance makes Vzz more positive, but uneven p orbitals, which aren't counted, often outweigh it.", "The gradient at Pt is what is left of large parts that cancel.", "At Ba, Mg1 and Mg2, a coarser mesh of k-points may change the gradient by up to a quarter, or by 0.04 × 10²¹ V/m² where it is small.", "Where the asymmetry is near 1, Vzz's sign and axis say little."]}, "run_times": {"this_property": ["r²SCAN single point with electric field gradients (24 atoms, 360 k-points): 3.5 min on 4 vCPUs (Intel Xeon).", "r²SCAN single point with electric field gradients on a coarser k-mesh as a check (24 atoms, 180 k-points): 94 s on 4 vCPUs (Intel Xeon).", "r²SCAN single point (24 atoms, 180 k-points): 17 s on 16 vCPUs (AMD EPYC).", "Together these used 25 vCPU-minutes."]}}